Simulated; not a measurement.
{"kind": "a ferroelectric domain wall in a random alloy", "material": "Ga₀.₅₀₀Sc₀.₅₀₀N", "phase": "wurtzite (P6₃mc), whose non-polar parent has flat hexagonal layers. That phase is assumed, and needn't be the stable one, nor switch in practice", "condition": "on its own relaxed lattice", "wall": "180° wall on (10-10), the zigzag inversion boundary IDB*", "method": "Plane-wave PAW DFT at 0 K, with no applied field and no zero-point energy, in the DFT code, whose builds are named with the runs below. The main method is r²SCAN+rVV10, on whose forces the structures were relaxed. The periodic cell has 216 sites and two walls, and is 26 Å long. It holds one random arrangement (number 1), with the guests spread evenly over the planes, and its lattice is the single domain's, relaxed in the host's shape. The wall's energy is the mean of four walls, from two cells in which the domains have changed places, so that the alloy's local preference for either domain cancels. One wall was then put at four places, 2.9 Å apart, which climbing elastic bands join, with the wall held flat, so that all the rows of atoms in one plane reverse together. A wall that moves row by row meets lower barriers. The learned potential PET-MAD proposed starts and steps. It relaxed 6 shaken copies of each single domain, 11 of each place of the wall and several starting paths for each band, and DFT tried the lowest. A copy of a single domain in which a row had reversed wasn't counted, though in a rich alloy one can be lower. The values in r²SCAN, PBEsol, LDA and HSE06 are single points on the main method's structures, stretched as each one's lattice of the pure host is, which tend to agree better than separate relaxations would. In a rich alloy the pure host's stretch leaves the other methods under stress. The DFT code's energies are on a shifted 2×2×1 k-mesh, at a cutoff of 540 eV (510 in HSE06). Its search for lower electronic states was on for each of those points, which were closed shells, without spin.", "numerical_checks": "One arrangement in a small cell is only a sample. Along one series of AlScN the wall's energy strayed from a smooth trend by up to about 20%. Barriers hold only for the cell that is named, since in AlN eight lone defects' effects on one changed by 100% of their mean size, on average, in a cell of twice the area.", "series": ["The 180° wall on (10-10), the zigzag inversion boundary IDB*, in GaN alloyed with Sc, in arrangement 1, changing the share of its Ga that is replaced", "The 180° wall on (10-10), the zigzag inversion boundary IDB*, in GaN with about 50% of its Ga replaced, in arrangement 1, changing the guests"], "lab_check": "No measured barrier or binding energy was found, nor any directly measured wall energy, so those are unchecked. The main method met five of six marks on walls' structure and gap, which were set beforehand. At GaN's (10-10) wall one domain's Ga layers lie 7.5 pm along c from the other's N layers, against a measured 8 ± 1 (7% less), and the wall expands by 4.7 pm, against 0 ± 4, which is the miss (1.7% of the planes' spacing; Labat et al., doi:10.1021/acsnano.5b03857). That plane is lower than (11-20), as is seen. The gap there is unchanged within 0.4%, where luminescence suggests a fall of 0.55% (arXiv:1607.04036). That met its mark only barely, so small changes of a gap shouldn't be trusted. In GaN with 31% Sc, the steps between facing columns are 2% larger for the metals, and 15% smaller for N, than those imaged in a film that its authors modelled at that share (arXiv:2312.08645).", "wall_energy_mJ_per_m2": {"r²SCAN+rVV10": 178, "r²SCAN": 171, "PBEsol": 162, "LDA": 173, "HSE06": 165}, "mean_barrier_of_the_three_steps_in_both_directions_mJ_per_m2": {"r²SCAN+rVV10": 164, "r²SCAN": 164, "PBEsol": 152, "LDA": 162, "HSE06": 163}, "agreement": "The methods agree on the sign of the wall's energy, and span 9% of the largest value. The methods agree on the sign of the mean barrier to one step of the wall, and span 7% of the largest value.", "frame": "The wall lies in the xy plane, with the domain A above it and B below, and a step moves it upwards, so that B grows. From the non-polar parent, A's cations are shifted against its anions towards +x, and B's towards −x, and at a 90° wall both towards +z as well. A row is a line of atoms along x.", "steps": [{"band": 1, "cations_in_the_rows_that_reverse": {"Sc": 6, "Ga": 6}, "barrier_upwards_and_downwards_eV": {"r²SCAN+rVV10": [0.934, 0.725], "r²SCAN": [0.946, 0.737], "PBEsol": [0.867, 0.686], "LDA": [0.867, 0.689], "HSE06": [0.938, 0.736]}}, {"band": 2, "cations_in_the_rows_that_reverse": {"Ga": 6, "Sc": 6}, "barrier_upwards_and_downwards_eV": {"r²SCAN+rVV10": [1.338, 1.441], "r²SCAN": [1.343, 1.441], "PBEsol": [1.259, 1.332], "LDA": [1.313, 1.414], "HSE06": [1.327, 1.441]}}, {"band": 3, "cations_in_the_rows_that_reverse": {"Ga": 6, "Sc": 6}, "barrier_upwards_and_downwards_eV": {"r²SCAN+rVV10": [1.006, 0.873], "r²SCAN": [0.999, 0.866], "PBEsol": [0.922, 0.817], "LDA": [1.001, 0.872], "HSE06": [0.999, 0.855]}}], "in_r²SCAN+rVV10": {"lattice_Å": {"a": 3.391, "c": 5.057}, "shift_between_the_domains_as_a_share_of_the_pure_host's": 0.764, "wall's_area_in_the_cell_Å2": 102.9, "pure_host's_wall_energy_mJ_per_m2": 343, "bonds_and_charges": {"about": "An ion's neighbours are the counter-ions within 1.27 times the mean of its three shortest bonds.", "in_a_single_domain": {"Ga": {"ions_by_number_of_neighbours": {"4": 54}, "shortest_mean_longest_bond_Å": [1.903, 1.97, 2.056], "least_and_most_Bader_charge": [1.6, 1.65]}, "N": {"least_and_most_Bader_charge": [-1.87, -1.67]}, "Sc": {"ions_by_number_of_neighbours": {"4": 52, "5": 2}, "shortest_mean_longest_bond_Å": [2.02, 2.093, 2.546], "least_and_most_Bader_charge": [1.88, 1.91]}}, "within_2.9_Å_of_the_walls": {"Ga": {"ions_by_number_of_neighbours": {"4": 24}, "shortest_mean_longest_bond_Å": [1.886, 1.968, 2.13], "least_and_most_Bader_charge": [1.6, 1.65]}, "N": {"least_and_most_Bader_charge": [-1.83, -1.69]}, "Sc": {"ions_by_number_of_neighbours": {"4": 21, "5": 3}, "shortest_mean_longest_bond_Å": [2.029, 2.103, 2.594], "least_and_most_Bader_charge": [1.88, 1.92]}}}}, "gap_on_the_k-mesh,_which_misses_Γ,_in_a_single_domain_and_with_the_walls_eV": {"r²SCAN+rVV10": [3.53, 3.43], "HSE06": [4.31, 4.2]}, "structure_in_r²SCAN+rVV10": {"about": "The atoms within 2.9 Å of the plane where the domains were joined, in Å.", "cell": [[10.113, 0.0, 0.0], [0.0, 10.174, 0.0], [-0.066, 1.688, 26.476]], "atoms": ["Sc -0.186 6.705 -1.992", "N 2.691 6.864 -1.962", "Ga -0.361 -0.050 -1.953", "N 2.793 -0.202 -2.082", "Sc -0.236 3.429 -1.971", "N 2.748 3.380 -2.089", "Ga 4.704 6.778 -1.920", "N 7.838 6.594 -2.008", "Sc 4.905 -0.094 -1.978", "N 7.758 0.076 -1.862", "Ga 4.708 3.391 -1.976", "N 7.776 3.400 -1.956", "Ga 2.182 8.464 -1.041", "N 0.098 8.524 -0.931", "Sc 2.321 1.600 -1.119", "N 0.234 1.584 -1.185", "Sc 2.457 5.095 -0.925", "N 0.334 5.066 -0.893", "Sc 7.474 8.419 -0.923", "N 5.378 8.316 -1.006", "Ga 7.290 1.760 -1.042", "N 5.244 1.771 -1.032", "Ga 7.181 5.016 -1.068", "N 5.094 5.075 -0.982", "Ga 0.324 8.416 1.024", "N 2.388 8.372 0.925", "Sc 0.011 1.682 0.911", "N 2.135 1.716 0.917", "Ga 0.361 5.167 1.034", "N 2.326 5.190 1.142", "Sc 5.134 8.484 1.033", "N 7.255 8.606 1.143", "Sc 5.408 1.752 1.018", "N 7.644 1.720 0.969", "Ga 5.293 5.017 1.011", "N 7.274 4.931 0.887", "Sc 2.590 10.213 1.964", "N -0.135 10.036 2.051", "Sc 2.656 3.371 2.007", "N -0.159 3.528 1.990", "Ga 2.903 6.770 1.994", "N -0.340 6.795 1.802", "Ga 7.943 10.179 2.007", "N 4.654 10.281 1.942", "Ga 7.976 3.453 1.941", "N 4.734 3.439 1.934", "Sc 7.691 6.724 1.906", "N 4.914 6.651 2.032"]}, "run_times": ["r²SCAN+rVV10 relaxation of the unit cell, with starts or steps proposed by the learned potential PET-MAD, and its Berry phases (4 atoms): 25 s on 8 vCPUs (AMD EPYC).", "r²SCAN+rVV10 relaxations and elastic bands of a clean wall in the DFT code, with starts or steps proposed by the learned potential PET-MAD (36 atoms): 317 s on 8 vCPUs (AMD EPYC).", "r²SCAN+rVV10 single points, with a search for lower electronic states (36 atoms): 57 s on 8 vCPUs (AMD EPYC).", "r²SCAN+rVV10 relaxations of the alloy's two single domains, in the DFT code, with starts or steps proposed by the learned potential PET-MAD (216 atoms): 353 s on 16 vCPUs (AMD EPYC).", "r²SCAN+rVV10 relaxations of the alloy with the wall at one place, in the DFT code, with starts or steps proposed by the learned potential PET-MAD, 5 runs (216 atoms): 219 to 329 s each on 16 vCPUs (AMD EPYC).", "r²SCAN+rVV10 elastic bands of one step of the wall, in the DFT code, with starts or steps proposed by the learned potential PET-MAD, 3 runs (216 atoms): 1,361 to 1,838 s each on 16 vCPUs (AMD EPYC, Intel Xeon).", "r²SCAN+rVV10 single points, with a search for lower electronic states (216 atoms): 1,959 s on 16 vCPUs (AMD EPYC).", "r²SCAN relaxation of the unit cell, with starts or steps proposed by the learned potential PET-MAD, and its Berry phases (4 atoms): 25 s on 8 vCPUs (AMD EPYC).", "r²SCAN single points, with a search for lower electronic states (216 atoms): 1,812 s on 16 vCPUs (AMD EPYC).", "PBEsol relaxation of the unit cell, with starts or steps proposed by the learned potential PET-MAD, and its Berry phases (4 atoms): 22 s on 8 vCPUs (AMD EPYC).", "PBEsol single points, with a search for lower electronic states (216 atoms): 417 s on 16 vCPUs (AMD EPYC).", "LDA relaxation of the unit cell, with starts or steps proposed by the learned potential PET-MAD, and its Berry phases (4 atoms): 28 s on 8 vCPUs (AMD EPYC).", "LDA single points, with a search for lower electronic states (216 atoms): 436 s on 16 vCPUs (AMD EPYC).", "HSE06 relaxation of the unit cell, with starts or steps proposed by the learned potential PET-MAD (4 atoms): 28 s on 8 vCPUs (AMD EPYC).", "HSE06 single points, with a search for lower electronic states (216 atoms): 245 s on one H200."]}